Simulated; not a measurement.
{"formula": "MgPdPt4As", "space_group": "P4/mmm", "property": "optical response and colour of a metal", "method": {"name": "r²SCAN", "program": "dft", "known_error": "In our tests on 21 metals, its reflectance near 633 nm missed the measured one by 4 percentage points in the median, but by 19 to 28 in copper, TiN and AuAl₂, and in an earlier test by 38 in VN."}, "notes": ["The spectrum is that of independent particles, without local fields or spin–orbit coupling. The free electrons' damping isn't calculated, but taken as 0.1 eV. The transitions between bands are smeared by 0.1 eV, and their lifetimes, which would smooth peaks and dips, are left out.", "A reflectance is a flat surface's at normal incidence, and the colour is that of its mirror reflection in daylight. They and ε are means over polarisations. The film is free-standing and has that mean ε, and the sunlight is AM1.5G. The sphere is far smaller than the wavelength, and a value for a range is a mean over photon energy. The dip is the lowest clear local minimum from 390 to 750 nm, and its place is only rough.", "The lowest plasmon is taken as the first energy at which ε₁ rises through zero with an ε₂ under 2, or under 5 if that zero is sharp. The strongest peak of energy loss can lie far higher. Over 8 eV ε₁ often grazes zero, so the plasmon can be many eV wide, and another zero could have counted. Its energy hasn't been tested against measurement."], "values": {"unscreened_plasma_energy_of_free_electrons_eV": 4.56, "least_unscreened_plasma_energy_over_polarisations_eV": 4.43, "polarisation_of_plasmon_and_onset": "none, as they are those of the mean ε", "lowest_plasmon_eV": 18.36, "interband_onset_eV": null, "reflectance_percent": {"450 nm": 64, "550 nm": 66, "633 nm": 60, "650 nm": 59}, "permittivity_at_633_nm": {"ε1": 3.5, "ε2": 33}, "dip_in_reflectance": {"wavelength_nm": 660, "reflectance_percent": 59}, "interband_ε2": {"0.5 eV": 24, "0.75 eV": 29, "1 eV": 39, "1.25 eV": 49, "1.5 eV": 38, "2 eV": 34, "3 eV": 14, "5 eV": 6.2}, "colour_CIELAB": {"L*": 84, "a*": -2, "b*": 1, "C*": 3}, "sunlight_absorbed_by_an_opaque_piece_percent": 37, "daylight_through_a_10_nm_film_percent": 13, "width_of_hyperbolic_range_eV": 0.0, "absorption_of_a_small_sphere_in_water_um2_per_um3": {"400 to 700 nm": 12, "700 to 1350 nm": 3.5}, "mean_interband_ε2_from_800_to_2500_nm": 37}, "structure": {"cell": {"a": 3.944, "c": 7.129}, "sites": [["Mg", "1a", 0, 0, 0], ["Pd", "1c", 0.5, 0.5, 0], ["Pt", "4i", 0, 0.5, 0.2802], ["As", "1d", 0.5, 0.5, 0.5]], "relaxed_in": "r²SCAN", "starting_structure": "a calculated one from the Open Quantum Materials Database"}, "ground_state": {"method": "r²SCAN", "program": "dft", "energy_above_hull_meV_per_atom": 7, "magnetic_order": "none"}, "notes_on_the_results": {"notes": ["The free electrons' plasma energy is 4.56 eV (4.6 across c and 4.4 along c). The mean ε₁ first rises through zero at 0.66 eV, but with an ε₂ of 33 that is too damped to count as a plasmon. The lowest zero that is sharp, or has little loss, is the plasmon at 18.36 eV.", "Up to 8 eV, the mean ε₂ of the transitions between bands has a local peak of 49 at 1.2 eV. It is already over 1 at 0.3 eV, the lowest energy that is looked at, so no onset is given. A clear window, in which it stays under 1 just above the plasmon, is looked for only where the plasmon lies under 5 eV.", "At 633 nm, depending on the polarisation, it reflects 59% across c and 61% along c, a contrast of 2 points.", "The absorption of a small sphere of it in water has no strong, clear peak between 0.5 and 5 eV, but rises to 77 μm² per μm³ by 5 eV. The sphere's plasmon needs ε₁ near −3.5 and a small ε₂.", "From 5.18 eV to 6.68 eV, ε₁ is negative for one polarisation and positive for another, and that is the widest of several such stretches. But to count as hyperbolic it has to be larger in size than ε₂ in both, and no such range is 0.05 eV wide. Within that stretch it comes nearest at 5.48 eV, where ε is −0.93 + 5.6i across c and 0.87 + 5.0i along c."]}, "run_times": {"this_property": ["r²SCAN single point with independent-particle optics (7 atoms, 512 k-points, 118 bands, k·p interpolation between the k-points): 76 s on 4 vCPUs (AMD EPYC)."]}}